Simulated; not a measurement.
{"formula": "Li5V(PO4)2F2", "space_group": "P2_1/c", "property": "orbital make-up of the electronic states", "method": {"name": "r²SCAN+U (U = 1 eV on V), with Löwdin's projections of the states", "program": "our DFT code", "known_error": "In our tests on eleven compounds of Cr to Ni, VASP's U, which acts on other orbitals than our DFT code's, gave the d states 1 to 9 points more of the valence edge, in one made the lowest empty state another band's, and moved the d states' centre up by up to 0.4 eV and the anion's p down by up to 0.6 in the five where those were compared, while another choice of orbitals often changes a share by 10 to 60% of itself."}, "notes": ["Our DFT code projects the states on free atoms' orbitals, made orthogonal by Löwdin's method, and our own script averages over energy, so counts and shares are approximate.", "A shell's centre is the mean energy of the middle 80% of its filled states, over all its element's atoms, and its marks are the means around their 10% and 90% points. Its count includes its share of the bonds, so a formally empty shell has one too.", "What a shell has below the lowest energy that is counted, as in the 2s bands of N, O and F, is left out, so its count can be short.", "Energies are from the valence-band top, and states are counted down to −12 eV. A shell may have gaps between its marks, so its centre is a mean and needn't be a level. Weight in a distant band can pull a mark far out, and the centre too.", "The U lowers the filled states of the shell that it acts on and raises the empty ones, so these figures depend on its size.", "The shares of the highest filled and the lowest empty state are means over any states that are degenerate with them. Those within 0.3 eV can differ, since a flatter band nearby can outweigh that state.", "The rest of the states lies in shells that aren't named, such as most elements' outer s, or in no orbital, as between the atoms. Most metals' empty p shells aren't projected on, so their neighbours' counts and shares take in part of that weight.", "The remaining notes are on the crystal's structure and ground state.", "In our tests on oxides, the gap in r²SCAN with a U missed measured ones by 0.5 eV on average, and was about as often too wide as too narrow.", "r²SCAN+U can choose the wrong magnetic order, or give one to a crystal that really has none."], "caution": "The crystal's structure or ground state is in some doubt; see the notes after the results.", "structure": {"cell": {"a": 6.362, "b": 10.755, "c": 10.357, "beta": 89.95}, "sites": [["Li", "2a", 0, 0, 0], ["Li", "2c", 0, 0, 0.5], ["Li", "4e", 0.0095, 0.166, 0.2689], ["Li", "4e", 0.2408, 0.0825, 0.7724], ["Li", "4e", 0.2446, 0.7237, 0.0258], ["Li", "4e", 0.4628, 0.6629, 0.2556], ["V", "2b", 0.5, 0, 0], ["V", "2d", 0.5, 0, 0.5], ["P", "4e", 0.2405, 0.5792, 0.7443], ["P", "4e", 0.248, 0.2448, 0.5237], ["O", "4e", 0.0454, 0.5122, 0.6951], ["O", "4e", 0.053, 0.1836, 0.4679], ["O", "4e", 0.2379, 0.7181, 0.7159], ["O", "4e", 0.2572, 0.2441, 0.6719], ["O", "4e", 0.261, 0.1186, 0.9744], ["O", "4e", 0.2619, 0.5565, 0.8915], ["O", "4e", 0.4405, 0.5176, 0.6842], ["O", "4e", 0.4426, 0.1766, 0.4651], ["F", "4e", 0.2741, 0.5293, 0.133], ["F", "4e", 0.2889, 0.625, 0.4401]], "relaxed_in": "r²SCAN+U (U = 1 eV on V)", "starting_structure": "a measured one from the Crystallography Open Database"}, "values": {"filled_shells": {"V 3d": {"electrons_per_atom": 3.1, "centre_eV": -2.05, "lower_mark_eV": -6.5, "upper_mark_eV": 0.0}, "P 3p": {"electrons_per_atom": 1.1, "centre_eV": -6.34, "lower_mark_eV": -7.2, "upper_mark_eV": -4.1}, "O 2p": {"electrons_per_atom": 5.1, "centre_eV": -4.07, "lower_mark_eV": -7.3, "upper_mark_eV": -1.9}, "F 2p": {"electrons_per_atom": 5.7, "centre_eV": -4.5, "lower_mark_eV": -5.6, "upper_mark_eV": -3.4}}, "shares_within_0.3_eV_of_the_valence_band_top_percent": {"V 3d": 82, "O 2p": 8, "F 2p": 7, "the rest": 2}, "shares_within_0.3_eV_of_the_conduction_band_bottom_percent": {"V 3d": 85, "O 2p": 12, "P 3p": 1, "the rest": 2}, "shares_of_the_highest_filled_state_percent": {"V 3d": 81, "O 2p": 9, "F 2p": 8, "the rest": 2}, "shares_of_the_lowest_empty_state_percent": {"V 3d": 86, "O 2p": 11, "P 3p": 1, "the rest": 2}}, "ground_state": {"method": "r²SCAN+U", "program": "our DFT code", "energy_above_hull_meV_per_atom": 5, "magnetic_order": "ferrimagnetic", "kind_of_order_is_decided_in_this_method": false}, "notes_on_the_results": {"notes": ["The remaining notes are on the crystal's structure and ground state.", "The magnetic order is undecided, since the lowest states are too close to rank with confidence. Its opposed V moments are equal, as in an antiferromagnet, and it counts as ferrimagnetic only because no symmetry relates their sites.", "The electrons with a U may settle in several states, and this is the lowest that a search found in this cell."]}, "run_times": {"this_property": ["Our DFT code, r²SCAN+U single point with density of states (72 atoms, 36 k-points, 324-point k-mesh for the density of states, spin-polarised): 8.4 min on 16 vCPUs (AMD EPYC)."]}}